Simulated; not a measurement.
{"fragment": "CH3CH", "formula": "C2H4", "face": "NbSi₂(10-12)", "about": "Part of a network of reactions for the thermal atomic layer deposition of NbSi2 on itself. The slab was cut from the crystal at rev-vdW-DF2's lattice (a = 4.810, c = 6.607 Å), and is 7.6 Å thick, with its lowest 52% of atoms held and Si outermost. In rev-vdW-DF2 it had the lowest surface energy, by only 1 to 3%, of 24 endings of 6 low-index faces that aren't polar, each in its smallest cell, at chemical potentials midway between those of the film's equilibria with its two neighbouring solids. In rev-vdW-DF2's tests of this slab with Cl, CO and an adatom, a finer k-mesh than the energies' moved an energy of adsorption by up to 0.006 eV (0.5%), a wider cell (where the site was the same) by 0.01 eV (1.0%), and more held layers by 0.03 eV (2.5%), where the percentages are of those energies' mean size.", "method": "Plane-wave PAW DFT. rev-vdW-DF2 made the structures and vibrations, from starts that learned potentials proposed, and r²SCAN+rVV10, optB88-vdW and RPBE are single points on those structures. optB88-vdW is close kin to rev-vdW-DF2, so their agreement shows little, and RPBE has no dispersion, so it binds large fragments too weakly. A star marks what is adsorbed. Each fragment is alone in its cell on a clean face, where a film that grows is crowded and rough. Energies are electronic, with no zero-point energy unless they say so. The slab is Nb27Si60, with its lowest 45 atoms held, in a cell of 1.53 nm² by 25 Å, with a dipole correction. Its k-mesh is 2×2 shifted for structures and 3×3 shifted for energies, which are extrapolated from a Gaussian smearing of 0.2 eV. Each energy had a search for lower electronic states. rev-vdW-DF2's also tested for a magnet, and the other methods have spin only where it found one. Free molecules and solids were relaxed in rev-vdW-DF2 too, in cells and meshes of their own, and each method has one cutoff for them and the slab. Atoms count as bonded within 1.22 times the sum of their covalent radii plus 0.1 Å, and hollows of different stacking aren't told apart. Wavenumbers are with the slab held still, so by the reduced mass the stretch of a bond to one of its atoms is too low, by up to about half where that atom is much the lighter.", "search": "The learned potential PET-MAD relaxed 40 starts, which were made by docking it at random sites. It then tried 16 changes to the lowest. Another learned potential relaxed 96 more starts. DFT relaxed 5 of the proposed structures.", "known_errors": ["Against 9 binding energies of H, O and small molecules on Ru, Rh and Ir, derived from measurements, the mean absolute error was 0.33 eV (29% of the mean size) in rev-vdW-DF2, 0.49 (43%) in r²SCAN+rVV10, 0.33 (29%) in optB88-vdW and 0.29 (25%) in RPBE. In rev-vdW-DF2, all of them were too strong. RPBE's error is mostly that of NH₃ and two alkanes, which it binds too weakly or not at all. In rev-vdW-DF2, 7 differences between them of over 0.2 eV (0.61 on average) were 25% off, and 100% had the right sign. So rev-vdW-DF2 missed our pass mark (0.2 eV and 25%, with differences under 50% off and 85% right in sign). Trends between faces are barely tested. No measured case had a halogen, a precursor or a large ligand, or was on Mo or a compound.", "A random 75 early fragments were searched again, about three times as hard and from another seed. In rev-vdW-DF2 that found a state over 0.1 eV lower (3% of a mean formation energy) in 6 of them, by at most 0.8 eV. The larger ones among them had had about 50 to 65 starts on PET-MAD, where later ones have 112."], "formation_energy_eV": {"reaction": "2 CH4(g) → CH3CH* + 2 H2(g)", "rev-vdW-DF2": 1.09, "r²SCAN+rVV10": 1.19, "optB88-vdW": 1.08, "RPBE": 1.84, "range": "0.76 eV, 58% of their mean size (0.11 eV without RPBE)", "signs": "agree"}, "in_rev-vdW-DF2": {"bonded": "C to 1 Nb and 2 Si; H to 1 Nb", "bonds_to_the_slab_Å": {"C1–Si(s)": [1.91, 1.96], "C1–Nb(s)": [2.55], "H2–Nb(s)": [2.12]}, "own_bonds_Å": {"C1–H2": 1.15, "C1–C3": 1.55, "C3–H4": 1.1, "C3–H5": 1.1, "C3–H6": 1.1}, "bader_charge_e": -1.29, "bader_charges_e": {"C1": -1.34, "H2": -0.03, "C3": 0.04, "H4": 0.01, "H5": 0.01, "H6": 0.01}, "work_function_eV": {"clean": 4.98, "with_it": 4.74}, "d_band_centre_of_the_bonded_atoms_when_clean_eV": 0.59, "largest_move_of_a_slab_atom_Å": 0.51, "wavenumbers_cm-1": "85 165 219 296 448 499 806 973 989 1036 1353 1366 1432 1443 2440 2924 2988 3008", "poses_and_their_eV_above_it_on_the_structures_mesh": [["C to 1 Nb and 2 Si; H to 1 Nb", 0.0], ["C to 2 Nb and 1 Si; H to 1 Nb", 0.13], ["C to 1 Nb and 1 Si", 0.16], ["C to 1 Nb and 1 Si", 0.28], ["C to 2 Si", 0.51]], "structure_Å": "C1 0.00 0.00 0.50; H2 0.59 -0.97 0.34; C3 0.21 0.27 2.01; H4 -0.29 1.20 2.30; H5 1.29 0.36 2.24; H6 -0.20 -0.56 2.61; Nb(s) -0.15 -1.47 -1.58; Si(s) 0.76 1.31 -0.67; Si(s) -1.90 -0.16 0.05"}, "run_times": ["a search for a fragment's poses with the learned potential PET-MAD (93 atoms): 201 s on 16 vCPUs (Intel Xeon).", "relaxations with a learned potential, and not DFT (93 atoms): 9 s on one shared H100.", "rev-vdW-DF2 relaxation of a slab, 6 runs (87 to 93 atoms): 33 to 508 s each on 16 vCPUs (AMD EPYC, Intel Xeon).", "rev-vdW-DF2 single point on a slab, with a search for lower electronic states, 3 runs (87 to 93 atoms): 16 to 211 s each on 16 vCPUs (AMD EPYC).", "r²SCAN+rVV10 single point on a slab, with a search for lower electronic states, 2 runs (87 to 93 atoms): 89 to 211 s each on 16 vCPUs (AMD EPYC, Intel Xeon).", "optB88-vdW single point on a slab, with a search for lower electronic states, 2 runs (87 to 93 atoms): 48 to 150 s each on 16 vCPUs (AMD EPYC, Intel Xeon).", "RPBE single point on a slab, with a search for lower electronic states, 2 runs (87 to 93 atoms): 24 to 35 s each on 16 vCPUs (AMD EPYC).", "rev-vdW-DF2 force constants of an adsorbate by finite differences in the DFT code (93 atoms): 1,434 s on 16 vCPUs (Intel Xeon)."]}